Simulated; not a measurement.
{"subject": "A step of wet etching: the Si–N bond of Si(NH₂)₃–NHSi(CH₃)₃, attacked in water by H₃O⁺ (hydrolysis), with 3 further water molecules", "context": "The cluster is a free molecule that stands for one site of SiCN, with no lattice to hold it. The etchant is met in acid baths. Clusters and etchants are crossed systematically, so this needn't be a workable etch, and one step's rate isn't a film's etch rate.", "cluster_smiles": "C[Si](C)(C)[NH:2][Si:1](N)(N)N", "etchant_smiles": "[OH3+:3]", "numbered_atoms": "1 is the centre, 2 leaves it, and 3 or an atom like it attacks. Protons on N, O, S and halogens are free to move, so the names are of the starting forms.", "total_charge": 1, "method": {"search": "A learned potential (OrbMol-v2), with a correction for the solvent that we fitted to DFT, searched at random for the complexes, intermediates and saddles, with protons passing directly or by way of the other molecules. It kept only paths on which the named etchant breaks the named bond, though a water may bind the centre too, and which leave the cluster's other bonds whole. So an attack by another of the molecules, on another bond or on a capping group may be faster. Most of that search ran on a quicker network that we taught to copy the potential, which then refined the lowest. All structures are closed shells, so no path by way of radicals, or of the solid's own electrons and holes, was searched.", "structures_and_vibrations": "B3LYP-D4 in PySCF, in a C-PCM continuum of water with SMD's radii (but at least 2 Å for metals), then converged the lowest candidates, followed each saddle downhill to both its ends by relaxations in short steps, and gave the vibrations, by differences of its forces. Its basis is def2-SVP on H to F, and def2-TZVP on heavier atoms without the main groups' f functions, with diffuse functions on N, chalcogens and halogens. Every structure, vibration and energy here is from DFT or beyond. ", "energies": "Final energies are single points by PySCF, in the def2-TZVPD basis with density fitting, in SMD's continuum of water at 25 °C, with SMD18's radii for Br and I and at least 2 Å for each metal. Elements past Kr have def2's scalar-relativistic core potentials, and there is no other relativity, no spin–orbit coupling and no counterpoise correction. The second continuum is C-PCM, with 1.2 times the van der Waals radii (1.32 Å for H, and at least 2.4 Å for metals) and no surface tensions. The values in a vacuum are on the same structures. There most ions with two or more negative charges don't bind their last electrons, which only the basis holds in. CCSD(T) is a composite estimate of its basis limit in a vacuum, with ωB97M-V's solvation energy added: Hartree–Fock in quadruple zeta, MP2's correlation extrapolated from triple and quadruple zeta (both by PySCF), and Psi4's DLPNO-CCSD(T) less its local MP2 in triple zeta, with its normal cut-offs, but for a tight one on pairs and looser ones on triples. The bases are jun-cc-pV(n+d)Z for H, B to F and Al to Cl, cc-pwCVnZ for the d block, and aug-cc-pwCVnZ less its highest diffuse shell for the heavier p block, with core potentials from Cu on. The d block's outer cores and the heavier p block's d shells are correlated, and other cores are frozen. On 14 small reactions of ours, the local approximation was 0.014 eV (0.6% of their mean size) from canonical CCSD(T) on average, and at most 0.04 eV (3%), and bound every complex a little too weakly.", "charges_and_bond_orders": "Charges, Wiberg's bond orders (both in intrinsic atomic orbitals) and frontier levels are ωB97M-V's in SMD. Atoms are numbered by their lines in that point's own structure, and angles are in degrees.", "free_energies": "A free energy adds to each method's energy the zero-point and thermal terms of a rigid rotor and harmonic oscillator, with Grimme's free-rotor entropy for soft modes, at 1 mol/L. Each state is the lowest arrangement that was found for it, with no symmetry number or entropy of conformers, so values are for one bond. Changes of conformer and of hydrogen bonds, the moves of protons away from an intermediate's centre or within the reactants' and products' complexes, and a metal's uptake of water are all taken to be fast.", "barriers_and_rates": "The barrier is the largest rise in free energy along the path, from the separate reactants, their complex, or any intermediate that is reached before that rise's top. B3LYP-D4, with estimated thermal terms, judges which minima off the path are so reached. But where such a minimum seemed deep enough to raise the barrier, and its way in lay within about 30 kJ/mol of that top, ωB97M-V at 25 °C settles it for all methods. Every method's barrier is along the path that is lowest by ωB97M-V, which needn't be its own lowest. Rates are Eyring's, with no tunnelling or recrossing. The continuum is that of pure water at 25 °C at every temperature, which is a rough stand-in for a hot or concentrated bath, and its own entropy is counted in the energy. Bringing molecules together costs a gas's entropy here, so a barrier from the separate reactants probably grows too fast with temperature, by roughly 15 kJ/mol in 100 K, and these rates give no reliable activation energy."}, "known_errors": "These calculations missed their check against measurements, in every method. On 31 measured rates of molecules in water, ωB97M-V's barriers are 13 kJ/mol (17%) off on average, which is over a hundredfold in rate. It orders 49 of 53 clearly different pairs of molecules' rates rightly, but its differences are about as far off as the measured ones are large. Against 19 etch rates of Si, Ge and their compounds, each taken as one site's barrier, it's 27 kJ/mol (30%) off, and orders only 16 of 21 clear pairs rightly, so it doesn't predict selectivities. Its 22 activation energies are 30 kJ/mol (51%) too low on average. No molecule tested an oxidation, fluoride's attack on Si, or any bond of Si or Ge but Si–O, and nothing tested HfO₂, ZrO₂, a low-k film or any III–V compound but AlN. For Si–N bonds, ωB97M-V's barriers are 38 kJ/mol (40%) too low on average against six etch rates of silicon nitride, and they wrongly make it faster than silica in dilute HF. Water's own path also runs in such a bath, so a barrier above water's doesn't mean that this etchant slows the step. In our own tests, three new searches in place of the one, with an earlier and less thorough way of following them up, moved 102 barriers by 4 kJ/mol (6%) on average, 13 of them by over 10, and by at most 26. Converging and vibrating the structures again in a triple-zeta basis on every atom moved 21 smaller cases' barriers by 1.2 kJ/mol (1.4%) on average, and by at most 4. The forces leave out the grid's response. Adding it, on a finer grid, moved 34 structures' free energies by 0.3 kJ/mol on average (0.4% of a typical barrier), and by at most 3.", "separate_reactants": {"about": "The zero of every level is the cluster alone at 1 mol/L, and the etchant together with its waters at 1 mol/L, each in the continuum.", "cluster": {"centre": "Si6", "centre's_charge": 1.73, "centre's_neighbours": [{"atoms": "Si6–N5", "group": "NH(Si), which leaves", "length_ang": 1.723, "bond_order": 0.77, "charge": -1.18, "hydrogen_bonds_accepted": 0}, {"atoms": "Si6–N7", "group": "NH₂", "length_ang": 1.727, "bond_order": 0.8, "charge": -1.05, "hydrogen_bonds_accepted": 0, "angle_from_the_leaving_atom": 104}, {"atoms": "Si6–N8", "group": "NH₂", "length_ang": 1.724, "bond_order": 0.79, "charge": -1.05, "hydrogen_bonds_accepted": 0, "angle_from_the_leaving_atom": 105}, {"atoms": "Si6–N9", "group": "NH₂", "length_ang": 1.725, "bond_order": 0.8, "charge": -1.06, "hydrogen_bonds_accepted": 0, "angle_from_the_leaving_atom": 121}], "highest_filled_eV": -9.007, "lowest_empty_eV": 0.826}, "etchant_with_its_waters": {"molecules": "H₃O⁺ + 3 H₂O", "highest_filled_eV": -12.24, "imaginary_modes_counted_as_real_per_cm": ["30i"]}}, "mechanism": "associative: the centre takes a new group, and the bond breaks afterwards", "lowest_path_found": [{"point": "the reactants' complex", "molecules": "Si₂C₃H₁₇N₄⁺ + 4 H₂O", "free_energy_at_25_C_kJ_per_mol": {"ωB97M-V": -27.6, "PBE0-D3(BJ)": -36.7, "r²SCAN-D4": -31.8, "LC-ωPBE-D3(BJ)": -31.3, "ωB97M-V in C-PCM": -33.5}, "energy_without_thermal_terms_by_ωB97M-V_kJ_per_mol": -97.1, "centre": "Si6", "centre's_charge": 1.77, "centre's_neighbours": [{"atoms": "Si6–N5", "group": "NH(Si), which leaves", "length_ang": 1.688, "bond_order": 0.88, "charge": -1.17, "hydrogen_bonds_accepted": 0}, {"atoms": "Si6–N7", "group": "NH₃", "length_ang": 1.836, "bond_order": 0.56, "charge": -0.81, "hydrogen_bonds_accepted": 0, "angle_from_the_leaving_atom": 112}, {"atoms": "Si6–N8", "group": "NH₂", "length_ang": 1.728, "bond_order": 0.79, "charge": -1.01, "hydrogen_bonds_accepted": 1, "angle_from_the_leaving_atom": 108}, {"atoms": "Si6–N9", "group": "NH₂", "length_ang": 1.697, "bond_order": 0.86, "charge": -1.04, "hydrogen_bonds_accepted": 0, "angle_from_the_leaving_atom": 111}]}, {"point": "saddle 1", "what": "Between the two ends of its descents, Si6–O11 forms.", "unstable_mode_per_cm": "74i", "that_mode_mostly_changes": ["Si6–O11"], "free_energy_at_25_C_kJ_per_mol": {"ωB97M-V": -13.7, "PBE0-D3(BJ)": -14.8, "r²SCAN-D4": -15.0, "LC-ωPBE-D3(BJ)": -15.2, "ωB97M-V in C-PCM": -16.8}, "energy_without_thermal_terms_by_ωB97M-V_kJ_per_mol": -92.0, "centre": "Si6", "centre's_charge": 1.72, "centre's_neighbours": [{"atoms": "Si6–N5", "group": "NH(Si), which leaves", "length_ang": 1.707, "bond_order": 0.8, "charge": -1.18, "hydrogen_bonds_accepted": 0}, {"atoms": "Si6–N7", "group": "NH₃", "length_ang": 1.913, "bond_order": 0.49, "charge": -0.77, "hydrogen_bonds_accepted": 0, "angle_from_the_leaving_atom": 101}, {"atoms": "Si6–N8", "group": "NH₂", "length_ang": 1.702, "bond_order": 0.85, "charge": -1.03, "hydrogen_bonds_accepted": 0, "angle_from_the_leaving_atom": 117}, {"atoms": "Si6–N9", "group": "NH₂", "length_ang": 1.739, "bond_order": 0.78, "charge": -0.99, "hydrogen_bonds_accepted": 1, "angle_from_the_leaving_atom": 116}, {"atoms": "Si6–O11", "group": "OH₂", "length_ang": 2.251, "bond_order": 0.22, "charge": -0.73, "hydrogen_bonds_accepted": 0, "angle_from_the_leaving_atom": 89}]}, {"point": "intermediate 1", "what": "an adduct", "molecules": "Si₂C₃H₁₉N₄O⁺ + 3 H₂O", "free_energy_at_25_C_kJ_per_mol": {"ωB97M-V": -15.6, "PBE0-D3(BJ)": -20.2, "r²SCAN-D4": -21.7, "LC-ωPBE-D3(BJ)": -21.3, "ωB97M-V in C-PCM": -18.0}, "energy_without_thermal_terms_by_ωB97M-V_kJ_per_mol": -100.6, "centre": "Si6", "centre's_charge": 1.71, "centre's_neighbours": [{"atoms": "Si6–N5", "group": "NH(Si), which leaves", "length_ang": 1.749, "bond_order": 0.72, "charge": -1.16, "hydrogen_bonds_accepted": 1}, {"atoms": "Si6–N7", "group": "NH₃", "length_ang": 1.992, "bond_order": 0.43, "charge": -0.76, "hydrogen_bonds_accepted": 0, "angle_from_the_leaving_atom": 94}, {"atoms": "Si6–N8", "group": "NH₂", "length_ang": 1.708, "bond_order": 0.84, "charge": -1.03, "hydrogen_bonds_accepted": 0, "angle_from_the_leaving_atom": 121}, {"atoms": "Si6–N9", "group": "NH₂", "length_ang": 1.747, "bond_order": 0.76, "charge": -1.0, "hydrogen_bonds_accepted": 1, "angle_from_the_leaving_atom": 116}, {"atoms": "Si6–O11", "group": "OH₂", "length_ang": 1.921, "bond_order": 0.39, "charge": -0.71, "hydrogen_bonds_accepted": 0, "angle_from_the_leaving_atom": 91}]}, {"point": "saddle 2", "what": "Between the two ends of its descents, H37 moves from O13 to O10.", "unstable_mode_per_cm": "294i", "that_mode_mostly_changes": ["O13–H37", "O10–H37"], "free_energy_at_25_C_kJ_per_mol": {"ωB97M-V": -2.2, "PBE0-D3(BJ)": -7.8, "r²SCAN-D4": -13.3, "LC-ωPBE-D3(BJ)": -8.1, "ωB97M-V in C-PCM": -0.5}, "energy_without_thermal_terms_by_ωB97M-V_kJ_per_mol": -78.0, "centre": "Si6", "centre's_charge": 1.71, "centre's_neighbours": [{"atoms": "Si6–N5", "group": "NH(Si), which leaves", "length_ang": 1.771, "bond_order": 0.69, "charge": -1.15, "hydrogen_bonds_accepted": 1}, {"atoms": "Si6–N7", "group": "NH₂", "length_ang": 1.728, "bond_order": 0.8, "charge": -1.04, "hydrogen_bonds_accepted": 0, "angle_from_the_leaving_atom": 116}, {"atoms": "Si6–N8", "group": "NH₂", "length_ang": 1.733, "bond_order": 0.8, "charge": -1.04, "hydrogen_bonds_accepted": 0, "angle_from_the_leaving_atom": 120}, {"atoms": "Si6–N9", "group": "NH₃", "length_ang": 2.049, "bond_order": 0.39, "charge": -0.77, "hydrogen_bonds_accepted": 0, "angle_from_the_leaving_atom": 89}, {"atoms": "Si6–O13", "group": "OH", "length_ang": 1.815, "bond_order": 0.49, "charge": -0.8, "hydrogen_bonds_accepted": 1, "angle_from_the_leaving_atom": 95}], "other_changing_bonds": [{"atoms": "O10–H37", "length_ang": 1.138, "bond_order": 0.49}, {"atoms": "O13–H37", "length_ang": 1.291, "bond_order": 0.35}]}, {"point": "intermediate 2", "what": "an adduct", "molecules": "Si₂C₃H₁₈N₄O + H₃O⁺ + 2 H₂O", "free_energy_at_25_C_kJ_per_mol": {"ωB97M-V": -4.4, "PBE0-D3(BJ)": -10.5, "r²SCAN-D4": -16.5, "LC-ωPBE-D3(BJ)": -8.4, "ωB97M-V in C-PCM": -5.1}, "energy_without_thermal_terms_by_ωB97M-V_kJ_per_mol": -80.4, "centre": "Si6", "centre's_charge": 1.71, "centre's_neighbours": [{"atoms": "Si6–N5", "group": "NH(Si), which leaves", "length_ang": 1.735, "bond_order": 0.77, "charge": -1.17, "hydrogen_bonds_accepted": 0}, {"atoms": "Si6–N7", "group": "NH₃", "length_ang": 2.058, "bond_order": 0.39, "charge": -0.77, "hydrogen_bonds_accepted": 0, "angle_from_the_leaving_atom": 90}, {"atoms": "Si6–N8", "group": "NH₂", "length_ang": 1.73, "bond_order": 0.8, "charge": -1.04, "hydrogen_bonds_accepted": 0, "angle_from_the_leaving_atom": 123}, {"atoms": "Si6–N9", "group": "NH₂", "length_ang": 1.772, "bond_order": 0.71, "charge": -0.99, "hydrogen_bonds_accepted": 1, "angle_from_the_leaving_atom": 119}, {"atoms": "Si6–O11", "group": "OH", "length_ang": 1.803, "bond_order": 0.5, "charge": -0.82, "hydrogen_bonds_accepted": 1, "angle_from_the_leaving_atom": 95}]}, {"point": "saddle 3", "what": "Between the two ends of its descents, H30 moves from O12 to O10 and H31 moves from O10 to N9.", "unstable_mode_per_cm": "842i", "that_mode_mostly_changes": ["O10–H30", "O12–H30"], "free_energy_at_25_C_kJ_per_mol": {"ωB97M-V": -2.4, "PBE0-D3(BJ)": -12.4, "r²SCAN-D4": -20.8, "LC-ωPBE-D3(BJ)": -8.7, "ωB97M-V in C-PCM": -5.8}, "energy_without_thermal_terms_by_ωB97M-V_kJ_per_mol": -70.1, "centre": "Si6", "centre's_charge": 1.72, "centre's_neighbours": [{"atoms": "Si6–N5", "group": "NH(Si), which leaves", "length_ang": 1.733, "bond_order": 0.78, "charge": -1.16, "hydrogen_bonds_accepted": 0}, {"atoms": "Si6–N7", "group": "NH₃", "length_ang": 2.086, "bond_order": 0.37, "charge": -0.77, "hydrogen_bonds_accepted": 0, "angle_from_the_leaving_atom": 88}, {"atoms": "Si6–N8", "group": "NH₂", "length_ang": 1.727, "bond_order": 0.81, "charge": -1.04, "hydrogen_bonds_accepted": 0, "angle_from_the_leaving_atom": 125}, {"atoms": "Si6–N9", "group": "NH₂", "length_ang": 1.798, "bond_order": 0.66, "charge": -0.95, "hydrogen_bonds_accepted": 1, "angle_from_the_leaving_atom": 117}, {"atoms": "Si6–O11", "group": "OH", "length_ang": 1.766, "bond_order": 0.55, "charge": -0.87, "hydrogen_bonds_accepted": 1, "angle_from_the_leaving_atom": 97}], "other_changing_bonds": [{"atoms": "N9–H31", "length_ang": 1.505, "bond_order": 0.27}, {"atoms": "O10–H30", "length_ang": 1.215, "bond_order": 0.42}, {"atoms": "O10–H31", "length_ang": 1.085, "bond_order": 0.58}, {"atoms": "O12–H30", "length_ang": 1.208, "bond_order": 0.42}], "other_imaginary_modes_counted_as_real_per_cm": ["26i"]}, {"point": "intermediate 3", "what": "an adduct", "molecules": "Si₂C₃H₁₉N₄O⁺ + 3 H₂O", "free_energy_at_25_C_kJ_per_mol": {"ωB97M-V": -84.2, "PBE0-D3(BJ)": -87.9, "r²SCAN-D4": -89.8, "LC-ωPBE-D3(BJ)": -90.8, "ωB97M-V in C-PCM": -80.0}, "energy_without_thermal_terms_by_ωB97M-V_kJ_per_mol": -169.7, "centre": "Si6", "centre's_charge": 1.74, "centre's_neighbours": [{"atoms": "Si6–N5", "group": "NH(Si), which leaves", "length_ang": 1.754, "bond_order": 0.7, "charge": -1.16, "hydrogen_bonds_accepted": 1}, {"atoms": "Si6–N7", "group": "NH₂", "length_ang": 1.712, "bond_order": 0.83, "charge": -1.04, "hydrogen_bonds_accepted": 0, "angle_from_the_leaving_atom": 121}, {"atoms": "Si6–N8", "group": "NH₃", "length_ang": 1.992, "bond_order": 0.43, "charge": -0.75, "hydrogen_bonds_accepted": 0, "angle_from_the_leaving_atom": 92}, {"atoms": "Si6–N9", "group": "NH₃", "length_ang": 1.991, "bond_order": 0.42, "charge": -0.76, "hydrogen_bonds_accepted": 0, "angle_from_the_leaving_atom": 93}, {"atoms": "Si6–O11", "group": "OH", "length_ang": 1.657, "bond_order": 0.75, "charge": -0.93, "hydrogen_bonds_accepted": 0, "angle_from_the_leaving_atom": 114}]}, {"point": "saddle 4", "what": "Between the two ends of its descents, H23 moves from O13 to N5.", "unstable_mode_per_cm": "370i", "that_mode_mostly_changes": ["O13–H23", "N5–H23"], "free_energy_at_25_C_kJ_per_mol": {"ωB97M-V": -38.2, "PBE0-D3(BJ)": -50.5, "r²SCAN-D4": -56.0, "LC-ωPBE-D3(BJ)": -51.9, "ωB97M-V in C-PCM": -33.5}, "energy_without_thermal_terms_by_ωB97M-V_kJ_per_mol": -121.1, "note": "By ωB97M-V, with the thermal terms, it lies under a neighbouring minimum, and so is no barrier from that side.", "centre": "Si6", "centre's_charge": 1.75, "centre's_neighbours": [{"atoms": "Si6–N5", "group": "NH₂(Si), which leaves", "length_ang": 1.818, "bond_order": 0.59, "charge": -1.01, "hydrogen_bonds_accepted": 0}, {"atoms": "Si6–N7", "group": "NH₂", "length_ang": 1.699, "bond_order": 0.88, "charge": -1.02, "hydrogen_bonds_accepted": 0, "angle_from_the_leaving_atom": 122}, {"atoms": "Si6–N8", "group": "NH₃", "length_ang": 1.967, "bond_order": 0.46, "charge": -0.76, "hydrogen_bonds_accepted": 0, "angle_from_the_leaving_atom": 90}, {"atoms": "Si6–N9", "group": "NH₃", "length_ang": 1.971, "bond_order": 0.45, "charge": -0.76, "hydrogen_bonds_accepted": 0, "angle_from_the_leaving_atom": 91}, {"atoms": "Si6–O11", "group": "OH", "length_ang": 1.65, "bond_order": 0.76, "charge": -0.93, "hydrogen_bonds_accepted": 0, "angle_from_the_leaving_atom": 111}], "other_changing_bonds": [{"atoms": "N5–H23", "length_ang": 1.173, "bond_order": 0.56}, {"atoms": "O13–H23", "length_ang": 1.379, "bond_order": 0.3}]}, {"point": "intermediate 4", "what": "an adduct", "molecules": "Si₂C₃H₂₀N₄O²⁺ + OH⁻ + 2 H₂O", "free_energy_at_25_C_kJ_per_mol": {"ωB97M-V": -31.1, "PBE0-D3(BJ)": -42.4, "r²SCAN-D4": -47.2, "LC-ωPBE-D3(BJ)": -41.6, "ωB97M-V in C-PCM": -32.8}, "energy_without_thermal_terms_by_ωB97M-V_kJ_per_mol": -121.9, "centre": "Si6", "centre's_charge": 1.75, "centre's_neighbours": [{"atoms": "Si6–N5", "group": "NH₂(Si), which leaves", "length_ang": 1.853, "bond_order": 0.55, "charge": -0.95, "hydrogen_bonds_accepted": 0}, {"atoms": "Si6–N7", "group": "NH₂", "length_ang": 1.696, "bond_order": 0.9, "charge": -1.02, "hydrogen_bonds_accepted": 0, "angle_from_the_leaving_atom": 122}, {"atoms": "Si6–N8", "group": "NH₃", "length_ang": 1.977, "bond_order": 0.44, "charge": -0.76, "hydrogen_bonds_accepted": 0, "angle_from_the_leaving_atom": 89}, {"atoms": "Si6–N9", "group": "NH₃", "length_ang": 1.976, "bond_order": 0.44, "charge": -0.76, "hydrogen_bonds_accepted": 0, "angle_from_the_leaving_atom": 89}, {"atoms": "Si6–O11", "group": "OH", "length_ang": 1.629, "bond_order": 0.8, "charge": -0.99, "hydrogen_bonds_accepted": 0, "angle_from_the_leaving_atom": 111}]}, {"point": "saddle 5", "what": "Between the two ends of its descents, H38 moves from N9 to O13.", "unstable_mode_per_cm": "1013i", "that_mode_mostly_changes": ["O13–H38", "N9–H38"], "free_energy_at_25_C_kJ_per_mol": {"ωB97M-V": -26.9, "PBE0-D3(BJ)": -39.0, "r²SCAN-D4": -43.6, "LC-ωPBE-D3(BJ)": -38.9, "ωB97M-V in C-PCM": -27.6}, "energy_without_thermal_terms_by_ωB97M-V_kJ_per_mol": -106.8, "centre": "Si6", "centre's_charge": 1.74, "centre's_neighbours": [{"atoms": "Si6–N5", "group": "NH₂(Si), which leaves", "length_ang": 1.859, "bond_order": 0.54, "charge": -0.95, "hydrogen_bonds_accepted": 0}, {"atoms": "Si6–N7", "group": "NH₂", "length_ang": 1.704, "bond_order": 0.88, "charge": -1.02, "hydrogen_bonds_accepted": 0, "angle_from_the_leaving_atom": 118}, {"atoms": "Si6–N8", "group": "NH₃", "length_ang": 1.987, "bond_order": 0.43, "charge": -0.76, "hydrogen_bonds_accepted": 0, "angle_from_the_leaving_atom": 87}, {"atoms": "Si6–N9", "group": "NH₃", "length_ang": 1.87, "bond_order": 0.57, "charge": -0.87, "hydrogen_bonds_accepted": 0, "angle_from_the_leaving_atom": 90}, {"atoms": "Si6–O11", "group": "OH", "length_ang": 1.668, "bond_order": 0.73, "charge": -0.9, "hydrogen_bonds_accepted": 0, "angle_from_the_leaving_atom": 113}], "other_changing_bonds": [{"atoms": "N9–H38", "length_ang": 1.26, "bond_order": 0.47}, {"atoms": "O13–H38", "length_ang": 1.255, "bond_order": 0.4}]}, {"point": "intermediate 5", "what": "an adduct", "molecules": "Si₂C₃H₁₉N₄O⁺ + 3 H₂O", "free_energy_at_25_C_kJ_per_mol": {"ωB97M-V": -62.7, "PBE0-D3(BJ)": -65.0, "r²SCAN-D4": -67.2, "LC-ωPBE-D3(BJ)": -68.6, "ωB97M-V in C-PCM": -57.8}, "energy_without_thermal_terms_by_ωB97M-V_kJ_per_mol": -148.7, "centre": "Si6", "centre's_charge": 1.73, "centre's_neighbours": [{"atoms": "Si6–N5", "group": "NH₂(Si), which leaves", "length_ang": 1.974, "bond_order": 0.45, "charge": -0.91, "hydrogen_bonds_accepted": 0}, {"atoms": "Si6–N7", "group": "NH₂", "length_ang": 1.747, "bond_order": 0.75, "charge": -1.0, "hydrogen_bonds_accepted": 1, "angle_from_the_leaving_atom": 92}, {"atoms": "Si6–N8", "group": "NH₃", "length_ang": 2.003, "bond_order": 0.42, "charge": -0.76, "hydrogen_bonds_accepted": 0, "angle_from_the_leaving_atom": 179}, {"atoms": "Si6–N9", "group": "NH₂", "length_ang": 1.713, "bond_order": 0.84, "charge": -1.04, "hydrogen_bonds_accepted": 0, "angle_from_the_leaving_atom": 91}, {"atoms": "Si6–O12", "group": "OH", "length_ang": 1.666, "bond_order": 0.69, "charge": -0.9, "hydrogen_bonds_accepted": 1, "angle_from_the_leaving_atom": 89}]}, {"point": "saddle 6", "what": "Between the two ends of its descents, Si6–N5 breaks.", "unstable_mode_per_cm": "29i", "that_mode_mostly_changes": ["N5–Si6"], "free_energy_at_25_C_kJ_per_mol": {"ωB97M-V": -37.1, "PBE0-D3(BJ)": -41.2, "r²SCAN-D4": -44.5, "LC-ωPBE-D3(BJ)": -36.8, "ωB97M-V in C-PCM": -42.6}, "energy_without_thermal_terms_by_ωB97M-V_kJ_per_mol": -110.4, "centre": "Si6", "centre's_charge": 1.82, "centre's_neighbours": [{"atoms": "Si6–N5", "group": "NH₂(Si), which leaves", "length_ang": 3.185, "bond_order": 0.04, "charge": -1.01, "hydrogen_bonds_accepted": 0}, {"atoms": "Si6–N7", "group": "NH₃", "length_ang": 1.845, "bond_order": 0.55, "charge": -0.79, "hydrogen_bonds_accepted": 0, "angle_from_the_leaving_atom": 174}, {"atoms": "Si6–N8", "group": "NH₂", "length_ang": 1.722, "bond_order": 0.78, "charge": -1.01, "hydrogen_bonds_accepted": 1, "angle_from_the_leaving_atom": 74}, {"atoms": "Si6–N9", "group": "NH₂", "length_ang": 1.695, "bond_order": 0.86, "charge": -1.04, "hydrogen_bonds_accepted": 0, "angle_from_the_leaving_atom": 83}, {"atoms": "Si6–O12", "group": "OH", "length_ang": 1.617, "bond_order": 0.83, "charge": -0.92, "hydrogen_bonds_accepted": 0, "angle_from_the_leaving_atom": 75}]}, {"point": "the products' complex", "molecules": "SiH₁₀N₃O₂⁺ + SiC₃H₁₁N + 2 H₂O", "free_energy_at_25_C_kJ_per_mol": {"ωB97M-V": -116.4, "PBE0-D3(BJ)": -119.7, "r²SCAN-D4": -127.6, "LC-ωPBE-D3(BJ)": -120.6, "ωB97M-V in C-PCM": -117.1}, "energy_without_thermal_terms_by_ωB97M-V_kJ_per_mol": -206.5, "centre": "Si6", "centre's_charge": 1.79, "centre's_neighbours": [{"atoms": "Si6–N5", "group": "NH₂(Si), which leaves", "length_ang": 3.929, "bond_order": 0, "charge": -0.98, "hydrogen_bonds_accepted": 1}, {"atoms": "Si6–N7", "group": "NH₃", "length_ang": 1.966, "bond_order": 0.46, "charge": -0.77, "hydrogen_bonds_accepted": 0}, {"atoms": "Si6–N8", "group": "NH₃", "length_ang": 1.961, "bond_order": 0.44, "charge": -0.76, "hydrogen_bonds_accepted": 0}, {"atoms": "Si6–N9", "group": "NH₂", "length_ang": 1.74, "bond_order": 0.76, "charge": -1.02, "hydrogen_bonds_accepted": 1}, {"atoms": "Si6–O11", "group": "OH", "length_ang": 1.645, "bond_order": 0.76, "charge": -0.95, "hydrogen_bonds_accepted": 0}, {"atoms": "Si6–O13", "group": "OH", "length_ang": 1.671, "bond_order": 0.71, "charge": -0.91, "hydrogen_bonds_accepted": 0}]}], "another_path": {"mechanism": "associative: the centre takes a new group, and the bond breaks afterwards", "points": ["the reactants' complex", "saddle 1", "intermediate 1", {"point": "saddle 7", "what": "Between the two ends of its descents, H32 moves from O11 to N5, H34 moves from O13 to O11 and H37 moves from O10 to O13.", "unstable_mode_per_cm": "356i", "that_mode_mostly_changes": ["O11–H34", "O13–H34"], "free_energy_at_25_C_kJ_per_mol": {"ωB97M-V": 4.8, "PBE0-D3(BJ)": -9.2, "r²SCAN-D4": -14.8, "LC-ωPBE-D3(BJ)": -4.2, "ωB97M-V in C-PCM": 6.4}, "energy_without_thermal_terms_by_ωB97M-V_kJ_per_mol": -76.7, "centre": "Si6", "centre's_charge": 1.71, "centre's_neighbours": [{"atoms": "Si6–N5", "group": "NH(Si), which leaves", "length_ang": 1.774, "bond_order": 0.69, "charge": -1.14, "hydrogen_bonds_accepted": 1}, {"atoms": "Si6–N7", "group": "NH₃", "length_ang": 2.081, "bond_order": 0.37, "charge": -0.77, "hydrogen_bonds_accepted": 0, "angle_from_the_leaving_atom": 88}, {"atoms": "Si6–N8", "group": "NH₂", "length_ang": 1.722, "bond_order": 0.82, "charge": -1.03, "hydrogen_bonds_accepted": 0, "angle_from_the_leaving_atom": 120}, {"atoms": "Si6–N9", "group": "NH₂", "length_ang": 1.758, "bond_order": 0.74, "charge": -0.99, "hydrogen_bonds_accepted": 1, "angle_from_the_leaving_atom": 113}, {"atoms": "Si6–O10", "group": "OH", "length_ang": 1.786, "bond_order": 0.53, "charge": -0.84, "hydrogen_bonds_accepted": 1, "angle_from_the_leaving_atom": 96}], "other_changing_bonds": [{"atoms": "N5–H32", "length_ang": 1.737, "bond_order": 0.14}, {"atoms": "O10–H37", "length_ang": 1.431, "bond_order": 0.24}, {"atoms": "O11–H34", "length_ang": 1.309, "bond_order": 0.34}, {"atoms": "O13–H34", "length_ang": 1.13, "bond_order": 0.5}, {"atoms": "O13–H37", "length_ang": 1.063, "bond_order": 0.59}]}, "intermediate 5", "saddle 6", "the products' complex"]}, "net_reaction": {"about": "That bond's reaction with the neutral reagent, between separate molecules in the continuum with no explicit water, each at 1 mol/L but for water, which is pure. Against eight measured equilibria, ωB97M-V's net reactions are 28 kJ/mol (109%) too favourable for the four in which HF replaces a borate's OH, and 6 (47%) off on average for the rest.", "smiles": "C[Si](C)(C)N[Si](N)(N)N + O >> C[Si](C)(C)N + N[Si](N)(N)O", "free_energy_at_25_C_kJ_per_mol": {"ωB97M-V": -42.0, "PBE0-D3(BJ)": -38.6, "r²SCAN-D4": -45.1, "LC-ωPBE-D3(BJ)": -37.1, "CCSD(T)": -41.1, "ωB97M-V in C-PCM": -47.4}, "energy_without_thermal_terms_by_ωB97M-V_kJ_per_mol": -22.6}, "other_saddles_or_held_points": {"about": "These are the structures' own B3LYP-D4 energies, with no thermal terms, above the reactants' complex. None is on the paths above.", "list": [{"between": ["intermediate 3", "intermediate 1"], "is_a_saddle": true, "energy_kJ_per_mol": 44.4, "changing_bonds_ang": ["N–H 1.59", "O–H 1.05", "O–H 1.23", "O–H 1.50", "O–H 1.04", "O–H 1.20"]}, {"between": ["intermediate 5", "intermediate 2"], "is_a_saddle": true, "energy_kJ_per_mol": 45.0, "changing_bonds_ang": ["N–H 1.56", "O–H 1.07", "O–H 1.24", "O–H 1.19"]}]}, "starts_in_the_search": 9770, "doubts": ["Some of these results are doubtful; see the notes after them."], "series": ["Si(NH₂)₃ bound to N, in which what changes is the group that leaves", "Si(NH₂)₃–NHSi(CH₃)₃ with each etchant"], "structures_ang": {"the separate cluster": ["C 1.235 0.379 2.155", "Si -0.045 -0.573 1.170", "C -0.104 -2.341 1.786", "C -1.716 0.245 1.397", "N 0.370 -0.636 -0.523", "Si 0.193 0.530 -1.779", "N 1.139 -0.093 -3.084", "N 0.550 2.041 -1.030", "N -1.343 0.819 -2.511", "H 0.979 0.383 3.228", "H 2.234 -0.076 2.045", "H 1.301 1.427 1.822", "H -0.340 -2.372 2.862", "H -0.872 -2.925 1.252", "H 0.867 -2.844 1.640", "H -1.987 0.292 2.465", "H -1.710 1.275 1.005", "H -2.504 -0.315 0.868", "H 0.616 -1.569 -0.855", "H 1.123 0.389 -3.980", "H 2.072 -0.453 -2.896", "H 0.415 2.905 -1.552", "H 1.350 2.121 -0.409", "H -2.069 1.285 -1.971", "H -1.752 0.103 -3.107"], "the reactants' complex": ["C -1.966 -0.206 -2.428", "Si -1.433 1.483 -1.825", "C -2.868 2.414 -1.077", "C -0.684 2.452 -3.236", "N -0.254 1.276 -0.531", "Si 1.055 0.219 -0.405", "N 0.524 -1.506 -0.069", "N 1.896 0.581 1.061", "N 1.834 0.051 -1.903", "O 1.582 -2.381 3.883", "O 0.285 -0.043 3.264", "O 2.557 -2.834 1.362", "O -1.652 -1.285 1.770", "H -2.703 -0.116 -3.243", "H -2.426 -0.788 -1.612", "H -1.107 -0.779 -2.814", "H -3.648 2.596 -1.835", "H -2.544 3.393 -0.685", "H -3.323 1.847 -0.249", "H -0.347 3.446 -2.897", "H 0.185 1.925 -3.662", "H -1.421 2.599 -4.044", "H 0.854 0.277 2.508", "H -0.499 1.758 0.335", "H 1.270 -2.077 0.399", "H 2.697 -0.013 1.286", "H 2.184 1.555 1.172", "H 2.474 -0.720 -2.084", "H 2.098 0.877 -2.436", "H 2.250 -2.722 2.297", "H 1.128 -1.510 3.775", "H 2.264 -2.231 4.556", "H 0.174 0.711 3.862", "H -1.079 -0.825 2.429", "H 2.622 -3.792 1.228", "H 0.246 -2.002 -0.924", "H -0.304 -1.519 0.571", "H -1.922 -2.110 2.201"], "saddle 1": ["C -1.956 2.372 -2.972", "Si -0.515 1.547 -2.111", "C 0.306 0.300 -3.241", "C 0.742 2.840 -1.598", "N -1.165 0.721 -0.714", "Si -0.391 -0.348 0.369", "N -0.610 -2.015 -0.543", "N 1.306 -0.438 0.290", "N -1.323 -0.864 1.744", "O 0.563 -2.115 3.340", "O -0.001 1.393 1.742", "O 1.501 0.467 3.793", "O 0.734 -3.936 1.208", "H -1.611 2.938 -3.853", "H -2.468 3.078 -2.297", "H -2.695 1.628 -3.313", "H -0.416 -0.461 -3.580", "H 0.722 0.798 -4.132", "H 1.133 -0.218 -2.729", "H 1.144 3.378 -2.473", "H 0.285 3.582 -0.922", "H 1.589 2.375 -1.067", "H -2.065 1.077 -0.391", "H -1.597 -2.251 -0.690", "H -0.174 -2.799 -0.016", "H 1.797 -1.258 -0.053", "H 1.929 0.226 0.735", "H -2.048 -1.561 1.573", "H -1.709 -0.129 2.334", "H 0.423 2.134 1.282", "H -0.189 -1.692 2.827", "H 0.157 -2.510 4.127", "H 2.457 0.525 3.644", "H 0.601 1.150 2.499", "H 1.284 -0.493 3.708", "H -0.181 -1.998 -1.473", "H 1.656 -4.076 0.945", "H 0.783 -3.366 2.010"], "intermediate 1": ["C -1.788 2.007 -2.721", "Si -0.335 1.055 -2.029", "C 0.323 -0.123 -3.328", "C 1.015 2.220 -1.475", "N -0.940 0.174 -0.627", "Si 0.009 -0.837 0.440", "N -0.406 -2.507 -0.564", "N 1.672 -1.109 0.160", "N -0.834 -1.480 1.828", "O 1.145 -2.455 3.565", "O 0.537 0.694 1.472", "O 1.910 0.155 3.627", "O -1.713 2.132 1.264", "H -1.495 2.565 -3.625", "H -2.178 2.729 -1.985", "H -2.610 1.325 -2.998", "H -0.464 -0.821 -3.659", "H 0.684 0.425 -4.215", "H 1.161 -0.720 -2.932", "H 1.376 2.809 -2.334", "H 0.648 2.921 -0.710", "H 1.874 1.673 -1.055", "H -1.844 -0.256 -0.840", "H -1.413 -2.665 -0.669", "H -0.024 -3.349 -0.118", "H 2.045 -1.878 -0.386", "H 2.390 -0.447 0.434", "H -1.531 -2.208 1.680", "H -1.212 -0.800 2.487", "H 1.042 0.540 2.336", "H 0.403 -2.208 2.944", "H 0.710 -2.802 4.358", "H 1.688 -0.805 3.750", "H -0.188 1.355 1.617", "H 1.594 0.600 4.428", "H -0.022 -2.479 -1.513", "H -1.594 3.031 0.922", "H -1.633 1.538 0.472"], "saddle 2": ["C -2.690 -0.470 -1.874", "Si -1.219 -0.904 -0.802", "C 0.237 -1.359 -1.887", "C -1.625 -2.383 0.274", "N -0.888 0.538 0.156", "Si -0.007 0.668 1.686", "N 0.929 2.106 1.897", "N -0.257 -0.504 2.937", "N -1.591 1.697 2.478", "O 2.724 0.873 -0.716", "O 0.609 2.102 -1.638", "O 3.703 -0.857 -2.466", "O 1.471 -0.188 1.073", "H -3.568 -0.209 -1.260", "H -2.968 -1.322 -2.517", "H -2.465 0.388 -2.528", "H 1.113 -1.662 -1.293", "H -0.041 -2.211 -2.530", "H 0.538 -0.525 -2.540", "H -0.760 -2.683 0.888", "H -1.907 -3.244 -0.354", "H -2.463 -2.165 0.955", "H -2.456 1.147 2.467", "H -1.731 1.116 0.147", "H 1.943 2.072 1.867", "H 0.256 -1.381 2.923", "H -1.166 -0.636 3.371", "H -1.796 2.567 1.976", "H -1.423 1.957 3.455", "H 3.082 -1.597 -2.563", "H 2.003 1.407 -1.183", "H 3.088 0.206 -1.372", "H 0.572 3.026 -1.346", "H 0.028 1.599 -0.994", "H 4.536 -1.266 -2.181", "H 0.605 2.913 2.420", "H 2.162 0.331 0.113", "H 1.422 -1.148 0.963"], "intermediate 2": ["C -2.785 1.532 -2.787", "Si -1.279 1.475 -1.672", "C 0.249 1.104 -2.692", "C -1.076 3.157 -0.863", "N -1.582 0.211 -0.509", "Si -0.503 -0.693 0.505", "N -1.734 -2.334 0.334", "N 0.761 -1.697 -0.119", "N -0.825 -0.760 2.246", "O 1.479 -1.701 3.418", "O 0.683 0.649 0.707", "O 2.696 0.097 2.004", "O 4.315 -1.056 0.287", "H -3.700 1.739 -2.208", "H -2.927 0.575 -3.316", "H -2.680 2.326 -3.545", "H 1.153 1.064 -2.063", "H 0.152 0.136 -3.210", "H 0.403 1.886 -3.455", "H -0.973 3.941 -1.633", "H -1.955 3.404 -0.245", "H -0.183 3.210 -0.219", "H -2.524 -0.167 -0.595", "H -2.694 -2.147 0.639", "H -1.404 -3.130 0.887", "H 0.582 -2.570 -0.605", "H 1.622 -1.272 -0.450", "H -1.665 -1.244 2.563", "H -0.800 0.147 2.712", "H 2.342 -0.620 2.637", "H 0.577 -1.440 3.042", "H 1.426 -1.526 4.370", "H 1.818 0.385 1.416", "H 0.307 1.483 1.024", "H 3.343 -0.354 1.374", "H -1.799 -2.657 -0.636", "H 3.968 -1.929 0.042", "H 5.212 -1.225 0.615"], "saddle 3": ["C -2.892 1.560 -2.746", "Si -1.344 1.507 -1.690", "C 0.154 1.237 -2.784", "C -1.169 3.156 -0.811", "N -1.566 0.181 -0.576", "Si -0.436 -0.669 0.425", "N -1.684 -2.337 0.325", "N 0.803 -1.724 -0.153", "N -0.757 -0.698 2.194", "O 1.407 -1.517 3.345", "O 0.732 0.648 0.575", "O 2.779 -0.007 2.052", "O 4.459 -1.380 0.470", "H -3.791 1.717 -2.127", "H -3.026 0.619 -3.306", "H -2.838 2.384 -3.476", "H 1.082 1.197 -2.193", "H 0.065 0.291 -3.344", "H 0.253 2.058 -3.515", "H -1.132 3.977 -1.548", "H -2.030 3.340 -0.146", "H -0.252 3.220 -0.203", "H -2.479 -0.256 -0.690", "H -2.642 -2.143 0.631", "H -1.347 -3.114 0.902", "H 0.624 -2.621 -0.591", "H 1.692 -1.338 -0.455", "H -1.585 -1.204 2.510", "H -0.824 0.243 2.589", "H 2.173 -0.782 2.754", "H 0.454 -1.231 2.913", "H 1.383 -1.266 4.283", "H 2.047 0.325 1.431", "H 0.369 1.487 0.891", "H 3.420 -0.519 1.484", "H -1.756 -2.694 -0.633", "H 4.264 -2.330 0.484", "H 5.393 -1.317 0.729"], "intermediate 3": ["C -0.738 2.813 1.782", "Si -1.216 1.062 1.323", "C -1.857 0.175 2.838", "C -2.513 1.086 -0.022", "N 0.182 0.148 0.752", "Si 1.159 0.554 -0.648", "N 0.860 1.972 -1.560", "N -0.061 -0.430 -1.877", "N 2.466 1.580 0.449", "O 2.095 -2.651 -2.585", "O 2.397 -0.508 -0.942", "O -0.705 -2.544 0.693", "O 0.086 -4.070 -1.420", "H -1.608 3.368 2.171", "H -0.346 3.362 0.911", "H 0.041 2.814 2.564", "H -1.070 0.084 3.605", "H -2.211 -0.839 2.591", "H -2.699 0.732 3.284", "H -3.428 1.572 0.355", "H -2.180 1.652 -0.907", "H -2.782 0.065 -0.341", "H 0.349 -4.932 -1.065", "H 1.246 2.884 -1.333", "H 0.195 2.030 -2.324", "H 0.285 -0.448 -2.842", "H -1.000 -0.022 -1.914", "H 2.051 2.395 0.911", "H 2.873 1.001 1.190", "H -0.187 -1.405 -1.595", "H 2.904 -3.185 -2.592", "H 2.267 -1.283 -1.543", "H -1.671 -2.514 0.770", "H 0.781 -0.082 1.551", "H -0.203 -3.540 -0.634", "H -0.419 -1.590 0.686", "H 1.404 -3.230 -2.171", "H 3.253 1.922 -0.110"], "saddle 4": ["C -0.377 2.698 1.548", "Si -1.103 1.043 1.108", "C -1.638 0.097 2.618", "C -2.468 1.171 -0.147", "N 0.227 0.025 0.381", "Si 1.087 0.448 -1.165", "N 0.756 1.888 -2.004", "N -0.326 -0.463 -2.186", "N 2.512 1.383 -0.176", "O 1.339 -3.289 -1.609", "O 2.200 -0.707 -1.550", "O 0.608 -3.048 2.357", "O -0.514 -2.387 0.028", "H 0.473 2.583 2.240", "H -1.138 3.320 2.046", "H -0.027 3.237 0.654", "H -2.037 -0.892 2.344", "H -2.427 0.650 3.153", "H -0.795 -0.051 3.312", "H -3.329 1.682 0.314", "H -2.167 1.755 -1.030", "H -2.807 0.175 -0.476", "H -0.188 -1.065 0.251", "H 1.261 2.758 -1.869", "H 0.046 1.975 -2.726", "H -0.006 -0.698 -3.130", "H -1.190 0.075 -2.298", "H 2.206 2.227 0.321", "H 2.963 0.779 0.519", "H -0.587 -1.347 -1.720", "H 0.957 -3.616 -2.437", "H 1.907 -1.643 -1.699", "H 1.133 -3.846 2.196", "H 0.925 -0.105 1.124", "H -1.466 -2.560 0.057", "H 0.173 -2.845 1.477", "H 0.556 -3.086 -1.012", "H 3.259 1.677 -0.815"], "intermediate 4": ["C -0.195 3.028 -0.748", "Si -1.139 1.523 -0.206", "C -1.875 1.714 1.486", "C -2.359 0.951 -1.482", "N 0.162 0.218 -0.083", "Si -0.177 -1.533 0.417", "N -1.744 -2.059 0.799", "N 0.089 -1.000 2.302", "N -0.508 -1.966 -1.482", "O 1.895 -0.433 -2.311", "O 1.195 -2.411 0.425", "O 2.505 0.575 1.572", "O 3.255 -1.147 -0.219", "H 0.298 2.856 -1.718", "H -0.878 3.886 -0.858", "H 0.577 3.297 -0.009", "H -2.580 2.561 1.479", "H -1.098 1.930 2.238", "H -2.430 0.815 1.797", "H -1.862 0.737 -2.442", "H -3.099 1.750 -1.656", "H -2.903 0.052 -1.155", "H 0.664 0.182 -0.997", "H -2.384 -2.472 0.127", "H -2.132 -2.059 1.738", "H -0.644 -0.411 2.712", "H 0.151 -1.837 2.889", "H -0.551 -2.983 -1.599", "H 0.268 -1.637 -2.074", "H 0.978 -0.494 2.419", "H 2.297 0.293 -2.810", "H 4.079 -1.653 -0.221", "H 2.955 -0.045 0.906", "H 0.911 0.575 0.551", "H 2.111 -1.937 0.162", "H 2.977 1.419 1.527", "H 2.560 -0.693 -1.591", "H -1.371 -1.589 -1.887"], "saddle 5": ["C 0.447 -2.060 -2.058", "Si 0.818 -1.720 -0.271", "C 2.627 -1.500 0.080", "C 0.021 -2.957 0.864", "N -0.014 -0.134 0.156", "Si 0.295 1.472 -0.728", "N -0.526 2.854 -0.161", "N 1.710 1.836 0.620", "N -1.078 1.069 -1.932", "O -0.094 0.839 2.869", "O 1.553 1.388 -1.821", "O -2.741 0.682 2.224", "O -2.812 0.152 -0.381", "H 0.848 -3.049 -2.332", "H 0.908 -1.312 -2.722", "H -0.639 -2.072 -2.242", "H 2.793 -1.174 1.120", "H 3.144 -2.465 -0.057", "H 3.091 -0.769 -0.599", "H 0.186 -2.687 1.920", "H -1.065 -3.013 0.686", "H 0.448 -3.959 0.697", "H 0.109 0.030 1.176", "H -0.204 3.461 0.586", "H -1.429 3.145 -0.523", "H 1.350 1.786 1.582", "H 2.106 2.772 0.490", "H -0.846 0.351 -2.623", "H -1.386 1.883 -2.469", "H 2.500 1.188 0.563", "H 1.310 1.235 -2.745", "H -1.076 0.814 2.730", "H 0.079 0.234 3.606", "H -3.259 1.489 2.362", "H -1.044 -0.294 0.072", "H -2.816 0.483 1.243", "H -3.281 -0.617 -0.734", "H -2.036 0.620 -1.248"], "intermediate 5": ["C -1.666 2.704 1.872", "Si -0.984 1.765 0.415", "C -0.367 2.926 -0.903", "C -2.216 0.545 -0.244", "N 0.485 0.889 1.095", "Si 1.387 -0.682 0.312", "N 1.571 0.106 -1.237", "N 2.288 -2.295 -0.464", "N 2.553 -0.657 1.567", "O -0.313 -0.864 -3.094", "O -0.866 -3.042 -1.551", "O 0.004 -1.579 0.557", "O -1.391 -1.452 2.905", "H -0.923 3.412 2.274", "H -2.558 3.278 1.571", "H -1.961 2.016 2.682", "H -0.117 2.407 -1.841", "H -1.164 3.654 -1.130", "H 0.517 3.491 -0.564", "H -2.554 -0.154 0.535", "H -3.095 1.106 -0.605", "H -1.811 -0.035 -1.085", "H -0.330 -2.169 -0.165", "H 1.523 1.122 -1.262", "H 2.377 -0.174 -1.796", "H 2.282 -3.074 0.201", "H 1.810 -2.635 -1.304", "H 3.312 -1.326 1.650", "H 2.575 0.031 2.313", "H 3.267 -2.140 -0.726", "H -1.821 -3.203 -1.527", "H 0.338 -0.471 -2.449", "H 0.204 -1.046 -3.894", "H 1.200 1.607 1.270", "H -0.740 -2.311 -2.209", "H -0.931 -1.513 2.034", "H 0.218 0.576 2.037", "H -2.103 -0.811 2.758"], "saddle 6": ["C 2.994 1.530 -0.619", "Si 1.372 2.257 -1.203", "C 0.569 3.297 0.129", "C 1.677 3.312 -2.724", "N 0.291 0.918 -1.507", "Si 0.213 -1.741 0.245", "N 0.061 -3.172 1.399", "N -0.218 -0.452 1.303", "N 1.768 -1.965 -0.389", "O -2.517 -3.244 2.538", "O -2.936 -0.604 1.896", "O -0.882 -1.985 -0.919", "O -3.275 -0.809 -0.807", "H 3.743 2.322 -0.454", "H 3.403 0.830 -1.368", "H 2.863 0.977 0.325", "H -0.422 3.655 -0.196", "H 1.187 4.181 0.358", "H 0.435 2.727 1.063", "H 0.735 3.745 -3.101", "H 2.366 4.145 -2.499", "H 2.123 2.714 -3.536", "H 0.578 0.249 -2.222", "H -0.902 -3.241 1.819", "H 0.242 -4.063 0.919", "H -0.110 0.459 0.853", "H 0.263 -0.430 2.206", "H 2.551 -2.105 0.249", "H 2.062 -1.393 -1.179", "H -3.137 -3.800 2.041", "H 0.722 -3.134 2.187", "H -2.811 -2.317 2.370", "H -1.956 -0.461 1.756", "H -3.235 0.097 2.496", "H -0.690 1.146 -1.669", "H -1.781 -1.552 -0.887", "H -3.997 -1.412 -1.042", "H -3.348 -0.680 0.169"], "the products' complex": ["C 1.013 -2.660 2.038", "Si 0.002 -1.159 2.495", "C 0.010 -0.906 4.349", "C -1.754 -1.289 1.869", "N 0.728 0.206 1.640", "Si -0.490 0.056 -2.093", "N -1.327 1.304 -0.824", "N 0.320 -1.188 -3.374", "N -0.192 1.380 -3.182", "O 2.147 2.678 -2.257", "O 0.676 -0.388 -1.020", "O 0.623 3.354 -0.061", "O -1.871 -0.878 -2.201", "H 2.063 -2.540 2.354", "H 1.001 -2.832 0.950", "H 0.615 -3.562 2.532", "H 1.039 -0.794 4.730", "H -0.557 -0.001 4.627", "H -0.451 -1.766 4.865", "H -2.304 -0.348 2.045", "H -2.297 -2.097 2.385", "H -1.776 -1.499 0.787", "H 0.269 1.106 1.798", "H -1.683 0.837 0.015", "H -2.127 1.802 -1.228", "H -0.186 -1.249 -4.263", "H 1.290 -0.943 -3.597", "H -0.020 1.184 -4.167", "H 1.387 2.158 -2.634", "H 0.344 -2.136 -2.986", "H 0.659 -0.107 -0.052", "H 1.085 3.153 0.767", "H 2.837 2.021 -2.077", "H 1.724 0.345 1.827", "H 1.272 3.142 -0.775", "H -0.660 2.030 -0.498", "H -2.641 -0.631 -1.670", "H -0.770 2.216 -3.114"], "saddle 7": ["C 2.463 2.113 -0.399", "Si 1.165 1.037 -1.211", "C 1.961 -0.472 -1.972", "C 0.277 2.031 -2.527", "N 0.043 0.548 0.058", "Si -1.271 -0.628 -0.141", "N -2.613 0.961 -0.101", "N -1.901 -0.964 -1.708", "N -1.992 -1.129 1.382", "O -0.234 -2.082 -0.152", "O 1.480 -0.211 2.272", "O -0.831 0.045 3.630", "O 1.407 -2.559 1.658", "H 1.996 2.962 0.127", "H 3.055 1.543 0.336", "H 3.156 2.522 -1.152", "H 2.750 -0.152 -2.674", "H 1.242 -1.079 -2.545", "H 2.430 -1.112 -1.207", "H -0.209 2.917 -2.083", "H 0.979 2.384 -3.301", "H -0.502 1.429 -3.021", "H -0.289 1.399 0.521", "H -2.574 1.496 0.772", "H -2.426 1.628 -0.856", "H -2.481 -0.333 -2.251", "H -1.590 -1.760 -2.256", "H -1.877 -2.120 1.594", "H -2.968 -0.886 1.542", "H 0.248 -2.237 -0.976", "H -3.587 0.660 -0.212", "H 1.029 0.103 1.418", "H -1.278 -0.381 2.837", "H 1.506 -1.499 2.037", "H -1.007 -0.551 4.373", "H 0.753 -0.093 2.941", "H 0.683 -2.428 0.891", "H 1.007 -3.105 2.356"]}, "notes_on_the_results": {"doubts": ["For saddle 6: the surface is so flat that the vibrations don't confirm it as a saddle."]}, "run_times": ["search by a learned potential (OrbMol-v2) plus a model of solvation (38 atoms): 1,091 s on 32 vCPUs (AMD EPYC).", "convergence of saddles, with the descents to their ends, by B3LYP-D4 in C-PCM water, in PySCF, 9 runs (38 atoms): 506 to 1,762 s each on 16 vCPUs (AMD EPYC, Intel Xeon).", "relaxation of the lowest candidates by B3LYP-D4 in C-PCM water, in PySCF, 7 runs (38 atoms): 531 to 977 s each on 16 vCPUs (AMD EPYC, Intel Xeon).", "vibrations by B3LYP-D4 in C-PCM water, in PySCF, 14 runs (38 atoms): 928 to 1,655 s each on 32 vCPUs (AMD EPYC, Intel Xeon).", "def2-TZVPD single points in PySCF, in four functionals in SMD water, and in ωB97M-V also in C-PCM and a vacuum, 16 runs (38 atoms): 790 to 1,183 s each on 8 vCPUs (AMD EPYC, Intel Xeon).", "search by a learned potential (OrbMol-v2) plus a model of solvation, 4 runs (12 to 25 atoms): 29 to 501 s each on 16 vCPUs (AMD EPYC).", "relaxation of the lowest candidates by B3LYP-D4 in C-PCM water, in PySCF (25 atoms): 354 s on 8 vCPUs (AMD EPYC).", "vibrations by B3LYP-D4 in C-PCM water, in PySCF (25 atoms): 541 s on 16 vCPUs (Intel Xeon).", "relaxation of the lowest candidates by B3LYP-D4 in C-PCM water, in PySCF, 4 runs (3 to 16 atoms): 17 to 146 s each on 4 vCPUs (AMD EPYC).", "vibrations by B3LYP-D4 in C-PCM water, in PySCF, 4 runs (3 to 16 atoms): 7 to 258 s each on 4 vCPUs (AMD EPYC, Intel Xeon).", "search by a learned potential (OrbMol-v2) plus a model of solvation (3 atoms): 10 s on 4 vCPUs (AMD EPYC).", "def2-TZVPD single points in PySCF, in four functionals in SMD water, and in ωB97M-V also in C-PCM and a vacuum, 5 runs (3 to 25 atoms): 18 to 712 s each on 4 vCPUs (AMD EPYC)."]}